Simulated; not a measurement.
{"formula": "Pd2Cu2As", "space_group": "C2/c", "property": "plasma frequency and Fermi velocity", "method": {"name": "r²SCAN", "program": "The DFT code and BoltzTraP2 26.3.1", "known_error": "In our tests on 28 metals, its plasma frequencies missed the measured ones by 13% in the median and were mostly too high, most of all in the magnets Fe and FeSn, at 1.7 and 2.6 times the measured."}, "notes": ["BoltzTraP2 interpolated the bands from 3342 irreducible k-points. The sums over the Fermi surface are at 300 K, without spin–orbit coupling. The plasma frequency is Drude's, unscreened. All electrons are taken to have one mean free path λ, which isn't calculated. Correlations that make electrons heavier are left out."], "values": {"plasma_frequency_eV": 4.47, "rms_fermi_velocity_1e5_m_per_s": 5.66, "resistivity_times_mean_free_path_1e-16_ohm_m2": 14.7, "lowest_plasma_frequency_eV": 3.68, "highest_plasma_frequency_eV": 4.98, "resistivity_times_mean_free_path_along_best_axis_1e-16_ohm_m2": 12.3, "resistivity_times_mean_free_path_along_worst_axis_1e-16_ohm_m2": 21.1}, "structure": {"cell": {"a": 8.914, "b": 5.076, "c": 6.609, "beta": 111.87}, "sites": [["Pd", "8f", 0.1648, 0.1078, 0.1438], ["Cu", "8f", 0.1123, 0.3722, 0.4598], ["As", "4e", 0, 0.7664, 0.25]], "relaxed_in": "r²SCAN", "starting_structure": "a calculated one from the Alexandria database"}, "ground_state": {"method": "r²SCAN", "program": "dft", "energy_above_hull_meV_per_atom": 50, "magnetic_order": "none"}, "notes_on_the_results": {"notes": ["The plasma frequency is 4.98 eV along a, 4.64 normal to the ab plane and 3.68 along b, with a root mean square of 4.47. On their own k-mesh, these sums have 0.33 states per eV and atom at the Fermi level.", "The resistivity times λ is 12.3 × 10⁻¹⁶ Ω m² at 8° from a, 13.2 at 8° from the normal to the ab plane and 21.1 along b, with a harmonic mean of 14.7."]}, "run_times": {"this_property": ["r²SCAN single point with band energies, 11 runs (10 atoms, 320 k-points): from 10 s (bands at 152 k-points) to 33 s (bands at 320 k-points) on 16 vCPUs, summing to 3.5 min.", "BoltzTraP2, band interpolation and Boltzmann transport, 3 runs (10 atoms): from 4 s (4 bands, 152 irreducible k-points) to 8 s (5 bands, 1,117 irreducible k-points) on 4 vCPUs (AMD EPYC), summing to 17 s.", "BoltzTraP2, band interpolation and Boltzmann transport (10 atoms, 5 bands, 3,342 irreducible k-points): 23 s on 32 vCPUs (AMD EPYC).", "Together these used 69 vCPU-minutes."]}}